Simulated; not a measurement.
{"formula": "CaB5O8(OH)·H2O", "space_group": "P2_1/c", "property": "refractive index and optical absorption", "method": {"name": "r²SCAN+rVV10 by independent particles, moved to HSE06's gap, without excitons, local fields, phonons or spin–orbit coupling", "program": "dft", "known_error": "In our tests on 54 crystals with direct gaps over 1.2 eV, it missed the refractive index measured below the gap by 3% on average, while Abbe numbers were about a quarter too high, and absorption near the edge was often only half the measured."}, "notes": ["Local fields would lower the index and the absorption most for light polarised perpendicular to its layers. In our tests on four layered semiconductors, that index less the one within the layers was 0.2 to 0.6 too high, so a large birefringence may be half the real one, and a small one many times too small or of the wrong sign.", "The onsets share the error of HSE06's gap. In our tests on 19 crystals other than halides to which it gave over 6 eV, HSE06 missed the measured gap, mostly an edge of absorption, by 0.65 eV on average, and was usually too narrow.", "The remaining notes are on the crystal's structure and ground state.", "The gap in r²SCAN+rVV10 is typically 20 to 30% too narrow, by our tests."], "values": {"refractive_index_at_long_wavelengths": 1.56, "electronic_permittivity": 2.45, "refractive_index_at_589_nm": 1.57, "refractive_index_at_589_nm_by_polarisation": {"along b": 1.55, "at 5° from c": 1.56, "nearly perpendicular to the bc plane": 1.61}, "birefringence_at_long_wavelengths": 0.059, "birefringence_at_589_nm": 0.06, "abbe_number": 87, "onset_of_direct_absorption_at_1_per_μm_eV": 8.07, "onset_above_band_gap_eV": 0.74, "onset_of_direct_absorption_at_10_per_μm_eV": 8.82, "direct_absorption_at_589_nm_per_μm": 0, "efficiency_of_an_ideal_solar_cell_0.5_μm_thick_by_direct_absorption_percent": 0.0}, "structure": {"cell": {"a": 6.511, "b": 19.355, "c": 6.513, "beta": 119.4}, "sites": [["Ca", "4e", 0.1813, 0.1933, 0.0414], ["H", "4e", 0.1213, 0.0391, -0.0542], ["H", "4e", 0.1764, 0.5426, 0.093], ["H", "4e", 0.374, 0.0519, 0.1571], ["B", "4e", 0.0872, 0.155, 0.551], ["B", "4e", 0.2222, 0.6841, 0.3487], ["B", "4e", 0.3229, 0.6716, 0.0417], ["B", "4e", 0.3239, 0.0491, 0.6478], ["B", "4e", 0.4866, 0.6599, 0.7685], ["O", "4e", 0.0099, 0.1912, 0.3204], ["O", "4e", 0.0921, 0.6659, 0.8764], ["O", "4e", 0.1082, 0.0813, 0.5249], ["O", "4e", 0.2149, 0.0718, 0.0677], ["O", "4e", 0.2724, 0.6905, 0.5745], ["O", "4e", 0.3, 0.1884, 0.7257], ["O", "4e", 0.3337, 0.5217, 0.1632], ["O", "4e", 0.3902, 0.6721, 0.282], ["O", "4e", 0.4733, 0.5855, 0.7393], ["O", "4e", 0.5023, 0.6781, 0.9968]], "relaxed_in": "r²SCAN+rVV10", "starting_structure": "a measured one from the Crystallography Open Database"}, "ground_state": {"method": "r²SCAN+rVV10", "program": "dft", "energy_above_hull_meV_per_atom": 8, "magnetic_order": "none"}, "notes_on_the_results": {"notes": ["Every transition is moved up by 1.29 eV, which makes the least direct gap 7.40 eV, as in HSE06. The band gap in HSE06 is 7.33 eV, and without phonons nothing is absorbed between the two.", "The transition across r²SCAN+rVV10's least direct gap, at Γ, is forbidden or nearly so: its Kane energy 2|p|²/m is under 0.01 eV. The first transition at that point whose mean Kane energy is 1 eV or more lies 1.26 eV higher.", "Direct absorption that is under 1 per μm, but can still matter in a thick piece, begins at the least direct gap of 7.40 eV.", "Some polarisation reaches 1 per μm at 8.00 eV, and at 8.14 eV all of them do, a spread of 0.14 eV. The first polarisation lies along b and the last at 26° from c, 90° apart.", "Up to 14 eV, the mean ε₂, smoothed by 0.1 eV, has a peak of 2.7 at 10.9 eV."]}, "run_times": {"this_property": ["HSE06 single point with band energies (76 atoms, 9 k-points, bands at 7 k-points): 41 s on 32 vCPUs (AMD EPYC).", "r²SCAN+rVV10 single point with independent-particle optics (76 atoms, 24 k-points, 12-point k-mesh for the optics, 384 bands, k·p interpolation between the k-points): 57 s on 16 vCPUs (AMD EPYC).", "r²SCAN+rVV10 single point with independent-particle optics (76 atoms, 24 k-points, 1 k-point for the optics, 149 empty bands): 45 s on 16 vCPUs (AMD EPYC).", "Together these used 49 vCPU-minutes."]}}